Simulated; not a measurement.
{"formula": "CrRuAs2", "space_group": "Pmn2_1", "property": "relaxed structure and formation energy", "method": {"name": "r²SCAN", "program": "dft", "known_error": "On magnetic metals in our tests, it missed measured formation enthalpies by 0.08 eV per atom and volumes by 2% on average. Its competing phases and elements may have used any of our builds. Put on one zero, their energies agreed within 0.13 meV per atom in nine of ten, but about one magnetic run in fifty ended in another state."}, "notes": ["A learned potential took the relaxation's first steps, and DFT finished it. No distortion of lower symmetry was looked for, except any that an order of spins or orbitals brings, so the crystal may be unstable against one.", "The hull is built from a list of measured and predicted phases of these elements, in the same method. Most of those were relaxed by a learned potential and then loosely by DFT, which in a few left the potential's cell as it was.", "In our tests the cohesive energies of 22 transition metals missed by 0.4 eV per atom on average, and a compound carries its elements' errors in proportion.", "The states at the Fermi level are averaged over about 0.1 eV.", "A label such as As1 counts that element's sites, in the structure's order.", "Our list of phases has no other structure of this formula, so none was compared.", "r²SCAN puts the magnetic metals Cr, Fe and Co too low in energy beside many of their compounds, so one that has been made can seem unstable, most of all where that element is among its competing phases. In our tests, the formation energies of CoSb, Co₂P, Zr₂Co, HfCo₂, FeGe, FeSi and Cr₃Si lay about 0.1 to 0.2 eV per atom above measured ones, but those of Pt's alloys with Cr or Fe (CrPt₃, FePt, FePt₃ and Fe₃Pt) lay about as far below.", "r²SCAN can give a metal moments that are too large, or that the real one lacks, and can choose the wrong order."], "structure": {"cell": {"a": 3.615, "b": 5.579, "c": 6.176}, "sites": [["Cr", "2a", 0, 0.244, 0], ["Ru", "2a", 0, 0.7493, 0.0954], ["As", "2a", 0, 0.0602, 0.3801], ["As", "2a", 0, 0.5474, 0.7142]], "relaxed_in": "r²SCAN", "before_relaxation": {"source": "a calculated one from the Open Quantum Materials Database", "space_group": "Pmn2_1", "cell": {"a": 3.588, "b": 5.593, "c": 6.179}, "sites": [["Cr", "2a", 0, 0.2416, 0], ["Ru", "2a", 0, 0.745, 0.1029], ["As", "2a", 0, 0.0618, 0.3808], ["As", "2a", 0, 0.5524, 0.7186]]}}, "values": {"formation_energy_eV_per_atom": -0.354, "energy_above_hull_meV_per_atom": 29, "cohesive_energy_eV_per_atom": 4.23, "band_gap_eV": 0.0, "states_at_fermi_level_per_eV_per_atom": 0.37, "unenhanced_sommerfeld_coefficient_mJ_per_K2_per_mol_of_atoms": 0.86, "density_g_per_cm3": 8.08, "volume_Å3_per_atom": 15.57, "magnetic_order": "ferromagnetic", "kind_of_order_is_decided_in_this_method": true, "net_moment_μB_per_formula_unit": 2.73, "dimensions_of_bonding": 3, "is_polar": true, "nearest_neighbours_Å": {"Cr–As": 2.45, "Ru–As": 2.47}, "neighbours": {"Cr": "6 As at 2.45 to 2.59 Å and 4 Ru (1 at 2.82, 1 at 2.88 and 2 at 3.08 Å) [CrAs₆ octahedron, angles 73 to 104°]", "Ru": "6 As at 2.47 to 2.61 Å and 4 Cr (1 at 2.82, 1 at 2.88 and 2 at 3.08 Å) [RuAs₆ octahedron, angles 73 to 105°]", "As1": "3 Ru (1 at 2.47 and 2 at 2.48 Å) and 3 Cr (1 at 2.56 and 2 at 2.59 Å)", "As2": "3 Cr (1 at 2.45 and 2 at 2.52 Å) and 3 Ru (2 at 2.56 and 1 at 2.61 Å)"}, "shortest_distances_of_other_pairs_Å": {"Cr–Cr": 3.62, "Ru–Ru": 3.62}, "lowest_mixture_of_other_formulas": [{"formula": "RuAs2", "space_group": "Pnnm", "share_of_atoms": 0.375, "formation_energy_eV_per_atom": -0.451, "structure_is_from": "the Materials Project"}, {"formula": "CrRuAs", "space_group": "Pnma", "share_of_atoms": 0.375, "formation_energy_eV_per_atom": -0.3, "structure_is_from": "the Materials Project"}, {"formula": "CrAs", "space_group": "P6_3/mmc", "share_of_atoms": 0.25, "formation_energy_eV_per_atom": -0.404, "structure_is_from": "the Materials Project"}], "energy_above_that_mixture_meV_per_atom": 29}, "notes_on_the_results": {"notes": ["Through its 6 As, Cr shares faces with 2 Ru, edges with 2 Cr and 4 Ru, and corners with 8 Cr (Cr–As–Cr 122 to 134°) and 4 Ru. Through its 6 As, Ru shares faces with 2 Cr, edges with 4 Cr and 2 Ru, and corners with 4 Cr and 8 Ru (Ru–As–Ru 123 to 133°).", "The formation energy is relative to antiferromagnetic bcc Cr, hcp Ru and black As (not its usual form)."]}, "run_times": {"relaxation_and_ground_state": ["The learned potential PET-OMat, first guess at the structure, which DFT may not use (8 atoms): 12 s on 4 vCPUs (Intel Xeon).", "r²SCAN single point, 6 runs (8 atoms): from 13 s (72 k-points, spin-polarised) to 30 s (400 k-points, spin-polarised, light settings) on 4 vCPUs (AMD EPYC), summing to 2.3 min.", "r²SCAN single point, 14 runs (spin-polarised): from 11 s (8 atoms, 360 k-points, light settings) to 60 s (32 atoms, 126 k-points, light settings) on 16 vCPUs (AMD EPYC), summing to 6.5 min.", "r²SCAN relaxation, 3 runs (spin-polarised): from 24 s (8 atoms, 320 k-points, 8 steps) to 44 s (16 atoms, 160 k-points, 7 steps) on 16 vCPUs (AMD EPYC), summing to 1.8 min.", "r²SCAN single point with band energies (8 atoms, 672 k-points, bands at 305 k-points, spin-polarised): 32 s on 16 vCPUs (AMD EPYC).", "Together these used 2.5 vCPU-hours."]}}